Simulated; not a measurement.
{"formula": "Mg3MnH7", "space_group": "P6_3/mmc", "property": "surface energy and band edges", "of": {"face": "(2 1 -3 0)", "termination": "half a plane of H, with 2 H (out of Mg2H3) at 0.25 Å, Mg2H (out of Mg2H3) at 0.73 Å, half a plane of H at 0.99 Å and Mg2Mn2 at 1.24 Å beneath it as cut"}, "method": {"name": "r²SCAN on a slab, with HSE06 for the band edges that are marked so", "program": "dft", "known_error": "In our tests on ten faces, ionisation energies were on average 0.4 eV off in HSE06 and 0.8 in r²SCAN, and up to 1.1 and 1.7 too low (MgO), and seven faces' affinities 0.3 and 0.4 eV off on average, and up to 0.9 and 1.2; the surface energy is untested."}, "notes": ["The band edges are the crystal's own, and leave out the face's states in the gap.", "The cut isn't flat, but goes round some atoms.", "The cut breaks 9.6 Mg–H (2.12 Å) bonds per nm², besides 19.1 Mg–H (2.34 Å) contacts, for the two new faces together.", "The slab is bare and stoichiometric. A learned potential (PET-OMat) chose its cut and starting positions, from which r²SCAN relaxed it, with its middle held. A reconstruction may have been missed.", "The remaining notes are on the crystal's structure and ground state.", "The gap in r²SCAN is typically 20 to 30% too narrow, by our tests."], "values": {"surface_energy_J_per_m2": 0.68, "ionisation_energy_eV": 4.18, "electron_affinity_eV": 2.08, "ionisation_energy_hse06_eV": 4.96, "electron_affinity_hse06_eV": 1.51, "gap_at_face_eV": 1.69, "filled_surface_states_above_valence_top_eV": 0.41, "tensile_surface_stress_averaged_over_directions_N_per_m": 0.6, "outer_atoms_move_out_from_slab_middle_A": {"H": 0.0}}, "structure": {"cell": {"a": 4.646, "c": 10.197}, "sites": [["Mg", "2b", 0, 0, 0.25], ["Mg", "4f", "1/3", "2/3", 0.0655], ["Mn", "2a", 0, 0, 0], ["H", "2c", "1/3", "2/3", 0.25], ["H", "12k", 0.1633, 0.3266, 0.5932]], "relaxed_in": "r²SCAN", "starting_structure": "a calculated one from the Materials Project", "slab": {"atoms": 242, "thickness_A": 16.7, "surface_cell": {"a": 10.2, "b": 12.29, "gamma": 90.0}}}, "ground_state": {"method": "r²SCAN", "program": "dft", "energy_above_hull_meV_per_atom": 0, "magnetic_order": "none"}, "run_times": {"this_property": ["The learned potential PET-OMat, first guess at the structure, which DFT may not use (22 atoms): 8 s on 4 vCPUs (AMD EPYC).", "The learned potential PET-OMat, screening and relaxations of candidate slabs, 5 runs: from 13 s (at most 128 atoms) to 4.7 min (at most 128 atoms, 8 faces) on 16 vCPUs, summing to 15 min.", "r²SCAN relaxation in a fixed cell, 6 runs (cell with vacuum): from 23 s (66 atoms, 8 k-points, 5 steps) to 3.9 min (242 atoms, 4 k-points, 6 steps) on 16 vCPUs (Intel Xeon), summing to 8.2 min.", "r²SCAN single point, 8 runs (cell with vacuum): from 8 s (66 atoms, 10 k-points) to 91 s (242 atoms, 4 k-points) on 16 vCPUs, summing to 5.1 min.", "r²SCAN single point, 4 runs: from 17 s (22 atoms, 60 k-points) to 40 s (66 atoms, 6 k-points, cell with vacuum) on 4 vCPUs (Intel Xeon), summing to 97 s.", "r²SCAN single point with band energies, 3 runs (cell with vacuum): from 69 s (110 atoms, 10 k-points, bands at 18 k-points) to 8.5 min (242 atoms, 4 k-points, bands at 12 k-points) on 16 vCPUs (Intel Xeon), summing to 11 min.", "r²SCAN single point with band energies, 2 runs (22 atoms, bands at 1 k-point): 9 s (75 k-points) and 9 s (50 k-points) on 4 vCPUs (Intel Xeon).", "HSE06 single point with band energies (22 atoms, 75 k-points, bands at 2 k-points): 22 s on 16 vCPUs (Intel Xeon).", "HSE06 single point, 3 runs (cell with vacuum): from 62 s (66 atoms, 6 k-points) to 2.3 min (110 atoms, 4 k-points) on 16 vCPUs, summing to 5.5 min.", "Together these used 12 vCPU-hours.", "These runs were for 3 cuts of its faces together."]}}